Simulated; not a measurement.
{"formula": "Ca2Pd3Ga4Si", "space_group": "P-4m2", "property": "Bader charges", "method": {"name": "r²SCAN, with Bader's analysis of the density", "program": "our DFT code", "known_error": "In our tests on over 100 crystals, our DFT code's and VASP's mean charges of an element differed by 0.01 e in the median, and by about 0.3 e at most, in perchlorates, where our DFT code's match a calculation with all the electrons."}, "notes": ["Sites are numbered by element in the order of the structure's list, and are given only where an element's atoms differ by 0.05 e or more.", "A Bader charge is not an oxidation state: in a salt it's usually smaller, and in an alloy it also counts how the atoms share the space.", "Our own script averages the atoms' charges, and gives any maximum of the density on a bond between two like atoms of a non-metal or metalloid to those atoms.", "Electrons between the atoms, as in an electride, count as an atom's unless the density has a maximum there."], "values": {"mean_charges_e": {"Ca": 1.42, "Pd": -1.0, "Ga": 0.13, "Si": -0.36}, "charges_of_unlike_sites_e": {"Pd1": -0.75, "Pd2": -1.13, "Ga1": 0.29, "Ga2": 0.28, "Ga3": -0.02}, "mean_basin_volumes_Å3": {"Ca": 13.9, "Pd": 23.2, "Ga": 17.1, "Si": 20.1}}, "structure": {"cell": {"a": 4.12, "c": 10.95}, "sites": [["Ca", "2g", 0, 0.5, 0.2484], ["Pd", "1a", 0, 0, 0], ["Pd", "2g", 0, 0.5, 0.6349], ["Ga", "1c", 0.5, 0.5, 0.5], ["Ga", "1d", 0, 0, 0.5], ["Ga", "2g", 0, 0.5, 0.8633], ["Si", "1b", 0.5, 0.5, 0]], "relaxed_in": "r²SCAN", "starting_structure": "a calculated one from the Alexandria database"}, "ground_state": {"method": "r²SCAN", "program": "our DFT code", "energy_above_hull_meV_per_atom": 73, "magnetic_order": "none"}, "repeats": [{"of": "Bader's analysis", "report": ["The program critic2 divided VASP's r²SCAN density of our DFT code's structure among the atoms by Bader's method.", "Bader charges, in e, as each element's mean: Ca +1.42, Pd −1.01, Ga +0.13 and Si −0.34.", "Where an element's atoms differ, their charges by site are: Pd1 −0.75, Pd2 −1.13, Ga1 +0.29, Ga2 +0.28 and Ga3 −0.02."]}], "run_times": {"this_property": ["Our DFT code, r²SCAN single point with Bader charges (10 atoms, 486 k-points): 43 s on 4 vCPUs (AMD EPYC)."]}}